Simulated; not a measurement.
{"formula": "ZnSc2O4", "space_group": "Fd-3m", "property": "point defect", "of": {"defect": "Co on Zn's site"}, "method": {"name": "r²SCAN supercell at one k-point, searched from several starting structures in PBEsol, relaxed in VASP, given its energies by single points in our DFT code, corrected for its size, and set against HSE06's band edges", "program": "VASP 6.6.1 for the supercells' structures, with our DFT code for their energies, our DFT code for the band edges and the permittivity, and pydefect 0.10.1 for the correction", "known_error": "Twenty-nine levels of Ti to Cu, nearly all in tetrahedral semiconductors, were 0.2 eV from measured ones on average, but both in gaps of over 3.5 eV were 0.8 too high; formation energies were 0.5 eV off for Schottky and Frenkel pairs, nearly all in halides, and a like calculation of neutral oxygen vacancies was 0.8 eV off. All those tests but the oxygen vacancies' had VASP's energies for the supercells, and not our DFT code's. The cells weren't relaxed again in our DFT code, which would usually change the energies only slightly. A capture's relaxation and emission peak are more sensitive to that."}, "notes": ["The remaining notes are on the crystal's structure and ground state.", "The gap in r²SCAN is typically 20 to 30% too narrow, by our tests."], "caution": "Some of these results are doubtful; see the notes after them.", "values": {"host_band_gap_eV": 4.88, "stable_charges": [2, 1, 0, -1], "further_charges_may_be_stable": true, "transition_levels": [{"charges": "+2/+1", "above_valence_band_eV": 1.04, "below_conduction_band_eV": 3.84}, {"charges": "+1/0", "above_valence_band_eV": 1.84, "below_conduction_band_eV": 3.04}, {"charges": "0/-1", "above_valence_band_eV": 4.79, "below_conduction_band_eV": 0.09}], "formation_energy_with_fermi_level_at_valence_band_top_eV": {"+3": -1.92, "+2": -2.61, "+1": -1.57, "0": 0.27, "-1": 5.07}, "formation_energy_with_fermi_level_in_mid_gap_eV": 0.27, "growth_for_these_energies": {"favours_the_defect": "most", "chemical_potentials_from_elements_at_0_K_eV": {"Co": 0.0, "Zn": -0.86}, "in_equilibrium_with": ["the phases into which the crystal would decompose, in its place", "elemental Co", "solid ZnO from the Materials Project", "solid ZnCo₂O₄ from the Materials Project"]}, "unpaired_electrons": {"+2": 5, "+1": 4, "0": 3, "-1": 2}, "capture_of_a_carrier": {"charge_before": 1, "captures": "electron", "zero_phonon_line_eV": 3.04, "relaxation_energy_eV": 0.95, "mean_phonon_energy_meV": 75, "huang_rhys_factor": 12.6, "classical_barrier_to_nonradiative_capture_eV": 1.14, "emission_peak_if_radiative_eV": 2.09, "emission_width_at_300_K_eV": 0.67}}, "structure": {"origin_choice": 2, "cell": {"a": 8.727}, "sites": [["Zn", "8a", 0.125, 0.125, 0.125], ["Sc", "16d", 0.5, 0.5, 0.5], ["O", "32e", 0.2587, 0.2587, 0.2587]], "relaxed_in": "r²SCAN", "starting_structure": "a calculated one from the Open Quantum Materials Database"}, "ground_state": {"method": "r²SCAN", "program": "our DFT code", "energy_above_hull_meV_per_atom": 41, "magnetic_order": "none"}, "notes_on_the_results": {"notes": ["Charges from +3 to −1 were calculated, in a supercell of 84 atoms whose images lie 10.7 Å apart. There, at one mean-value k-point, away from Γ, VASP relaxed 25 defect structures with PBEsol, and then, with r²SCAN, the best at each charge that the defect held. A relaxation stops, often at its first step in the second functional, once it is predicted to gain under 4 meV more in the first or 8 meV in the second, and that gain is counted. One that runs out of steps may have up to 50 meV left. The size correction (after Kumagai and Oba) uses a static permittivity of 15.5.", "Aligned by the mean electrostatic potential, HSE06's valence-band top lies 0.75 eV below r²SCAN's, and its conduction-band bottom 0.47 eV above r²SCAN's, whose gap is 3.66 eV with the supercell's settings. Unless it is said below, a deep level stays put while those edges move, so its depth changes by that edge's shift.", "The formation energies and levels are from single points in our DFT code with r²SCAN, at the same k-point, on the structures that VASP relaxed: the perfect cell's and the defect's at charges of +3, +2, +1, 0 and −1. The elements' energies are our DFT code's too, as the chemical potentials are. The structures, the spins, the orbitals that decide which states count and the relaxation that follows a capture are VASP's. So are r²SCAN's own gap and band edges above.", "At a charge of +1, with four unpaired electrons and 79% of the atoms' spin on one Co, it has 4 O at 1.91 Å, where Zn had 4 O at 2.02 Å. At a charge of 0, with three unpaired electrons and 92% of the atoms' spin on one Co, it has 4 O at 2.02 Å, where Zn had 4 O at 2.02 Å. At a charge of +2, with five unpaired electrons and 66% of the atoms' spin on one Co, it has 4 O at 1.85 Å, where Zn had 4 O at 2.02 Å. At a charge of −1, with two unpaired electrons and 86% of the atoms' spin on one Co, it has 4 O at 2.03 to 2.09 Å, where Zn had 4 O at 2.02 Å.", "These energies put the crystal 41 meV per atom above its competing phases of other formulas, so it is taken as level with them, which narrows the chemical potentials' range or fixes them.", "At a charge of +1 the defect can capture an electron from the conduction-band bottom, which frees 3.04 eV. The atoms then move, by 1.1 amu^½ Å in mass-weighted distance, and give 0.95 eV to phonons, so the emission peaks at 2.09 eV. Of that relaxation, 0.33 eV is the correction for the cell's size, mostly for the ions' polarisation beyond it. The motion and its forces are only those within the cell. By the forces that set off that motion, the phonons' mean energy is 75 meV, and so the Huang–Rhys factor is 13. That makes the band 0.63 eV wide at half its height in the cold, and 0.67 eV at 300 K. The two states' parabolas cross 1.1 eV up, which is the classical barrier to capture without light. Any error in HSE06's gap passes into these energies. Stiff modes rule the phonons' mean energy, so the Huang–Rhys factor is a lower bound. This isn't the light of a transition within Co's own d or f shells, which wasn't calculated. In our tests in GaN, this method's emission peaks were 0.15 to 0.9 eV too low.", "At a charge of +3 at least one starting structure didn't settle, or rearranged the whole cell, and is left out. Where Co has a partly filled d or f shell, its levels are less sure, since r²SCAN misplaces such a shell. At a charge of +3 a state with four unpaired electrons lay lowest in PBEsol, but had some of its charge in a band. So the one that was kept, with no unpaired electrons, may be an excited state, and that charge more stable than it seems.", "O₂ is taken as no richer than at 1000 K and 1 bar, and all else is at 0 K. With the Fermi level less than 1.57 eV above the valence-band top its energy is below zero, so it would form until it had pushed the Fermi level back.", "The level (0/−1) lies inside r²SCAN's own conduction band, and would leave the gap if it moved with that edge to HSE06's. The level (0/−1) lies so near the conduction-band bottom that the charge −1 may not be stable. Only the nearest neighbours are listed, so longer bonds may be left out. HSE06 often makes so wide a gap too narrow, by a few tenths of an eV or, in the widest, by over 2 eV, so levels may lie further from one edge or both than is given, and one just inside the true gap may be missed. The edges' error also passes into the formation energies of charged states, and of those with a shallow or localised carrier."]}, "run_times": {"this_property": ["Our DFT code, r²SCAN single point, 7 runs: from 3 s (14 atoms, 4×4×4 k-mesh) to 3.2 min (84 atoms, 1 k-point, spin-polarised, charged cell) on 4 vCPUs, summing to 7.8 min.", "Our DFT code, HSE06 single point (14 atoms, 3×3×3 k-mesh): 9 s on 16 vCPUs (AMD EPYC).", "Our DFT code, r²SCAN single point with band energies (14 atoms, 5×5×5 k-mesh, bands at 4 k-points): 6 s on 4 vCPUs (Intel Xeon Platinum 8375C).", "Our DFT code, r²SCAN DFPT Γ-point phonons, permittivity and Born charges with their ground state (14 atoms, 4×4×4 k-mesh, further k-points of its own for the field's response): 87 s on 4 vCPUs (Intel Xeon Platinum 8375C).", "pydefect, finite-size charge corrections, 27 runs: 2 to 3 s each on 4 vCPUs (AMD EPYC), summing to 64 s.", "Its runs, timed or not, include those on the perfect crystal, and any on an element, but not those behind its hull of competing phases."]}}